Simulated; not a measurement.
{"formula": "Na2MnP2O7", "space_group": "P-1", "property": "electronic permittivity and Born charges", "method": {"name": "HSE06 perturbation theory, with the ions held, on the structure from r²SCAN+U (U = 1.7 eV on Mn), in its magnetic order", "program": "dft", "known_error": "In our tests of HSE06 on 15 magnetic insulators, beside four in which it gave no value or didn't finish, the electronic permittivity was typically 6% from the measured one, and no crystal's mean error was much over 10%, except in two compounds of Eu, whose values were 20 and 51% too high."}, "notes": ["The indices and the reflectance, at normal incidence, hold well below the gap and above the vibrations, and the polarisability is by Clausius and Mossotti's relation. A single permittivity is a mean over directions, and the single index and the reflectance follow from the mean electronic permittivity. The principal indices are listed lowest first, and the birefringence is their spread.", "Tensors have x along a and y in the plane of a and b, and a Born tensor is that of the atom at its site's listed position, with a row for each direction of the field. An element's sites are numbered in the structure's order.", "The structure's stability wasn't tested in HSE06.", "The remaining notes are on the crystal's structure and ground state.", "In our tests on oxides of divalent Mn or Ni, the gap in r²SCAN with a U was mostly too narrow, by up to 1.8 eV.", "r²SCAN+U can choose the wrong magnetic order, or give one to a crystal that really has none."], "values": {"electronic_permittivity": 2.52, "refractive_index": 1.59, "principal_refractive_indices": [1.582, 1.59, 1.594], "birefringence": 0.012, "reflectance_below_the_gap": 0.052, "electronic_polarisability_Å3_per_formula_unit": 11.6, "electronic_permittivity_tensor": [[2.54, -0.01, -0.01], [-0.01, 2.53, 0], [-0.01, 0, 2.5]], "born_charges_e": [{"site": "Na1", "mean": 1.14, "tensor": [[1.16, 0, -0.01], [0.01, 1.1, 0], [0.01, 0.06, 1.17]]}, {"site": "Na2", "mean": 1.12, "tensor": [[1.07, 0, 0], [0.02, 1.15, 0.04], [-0.03, -0.05, 1.15]]}, {"site": "Mn", "mean": 2.46, "tensor": [[2.63, -0.07, -0.01], [-0.13, 2.46, 0.05], [0.1, 0.02, 2.29]]}, {"site": "P1", "mean": 3.52, "tensor": [[3.39, -0.18, 0.08], [0.16, 3.72, -0.09], [-0.23, -0.07, 3.43]]}, {"site": "P2", "mean": 3.41, "tensor": [[3.36, 0.22, -0.14], [0.02, 3.34, -0.16], [-0.05, -0.09, 3.53]]}, {"site": "O1", "mean": -1.71, "tensor": [[-2.03, 0.58, 0.36], [0.51, -1.79, 0.01], [0.37, -0.05, -1.33]]}, {"site": "O2", "mean": -1.71, "tensor": [[-1.22, -0.08, -0.08], [-0.13, -2.65, -0.35], [-0.05, -0.17, -1.25]]}, {"site": "O3", "mean": -1.63, "tensor": [[-1.95, 0.38, 0.38], [0.49, -1.46, -0.16], [0.31, -0.09, -1.47]]}, {"site": "O4", "mean": -1.64, "tensor": [[-2.19, -0.41, -0.51], [-0.45, -1.29, -0.2], [-0.32, -0.13, -1.43]]}, {"site": "O5", "mean": -1.54, "tensor": [[-1.23, -0.04, 0.01], [-0.04, -1.29, -0.22], [-0.02, -0.41, -2.09]]}, {"site": "O6", "mean": -1.84, "tensor": [[-1.19, -0.35, 0.55], [-0.37, -2.08, 1.13], [0.56, 1.05, -2.26]]}, {"site": "O7", "mean": -1.58, "tensor": [[-1.8, -0.08, -0.63], [-0.09, -1.21, -0.06], [-0.65, -0.07, -1.74]]}]}, "structure": {"cell": {"a": 5.319, "b": 6.569, "c": 9.407, "alpha": 109.88, "beta": 95.32, "gamma": 106.5}, "sites": [["Na", "2i", 0.1275, 0.2827, 0.0367], ["Na", "2i", 0.349, 0.645, 0.7316], ["Mn", "2i", 0.0865, 0.0975, 0.3611], ["P", "2i", 0.2552, 0.6627, 0.3899], ["P", "2i", 0.4288, 0.8267, 0.1318], ["O", "2i", 0.0616, 0.7998, 0.4187], ["O", "2i", 0.1005, 0.406, 0.3303], ["O", "2i", 0.2644, 0.9878, 0.164], ["O", "2i", 0.2718, 0.0458, 0.8261], ["O", "2i", 0.3254, 0.6412, 0.9713], ["O", "2i", 0.3773, 0.6822, 0.2434], ["O", "2i", 0.4852, 0.744, 0.524]], "relaxed_in": "r²SCAN+U (U = 1.7 eV on Mn)", "starting_structure": "a calculated one from the Materials Project"}, "ground_state": {"method": "r²SCAN+U", "program": "dft", "energy_above_hull_meV_per_atom": 3, "magnetic_order": "antiferromagnetic"}, "run_times": {"this_property": ["HSE06 single point (48 atoms, 8 k-points, spin-polarised): 98 s on 16 vCPUs (AMD EPYC).", "HSE06 DFPT permittivity and Born charges with their ground state (48 atoms, 8 k-points, further k-points of its own for the field's response, spin-polarised): 17 min on 32 vCPUs (AMD EPYC).", "Together these used 9.4 vCPU-hours."]}}